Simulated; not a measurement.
{"formula": "MgRh4ZnAl2", "space_group": "P4/mmm", "property": "relaxed structure and formation energy", "method": {"name": "r²SCAN", "program": "dft", "known_error": "On alloys and other crystals with few anions or none in our tests, it missed measured formation enthalpies by 0.05 eV per atom and volumes by 1.5% on average. Its competing phases and elements may have used any of our builds. Put on one zero, their energies agreed within 0.13 meV per atom in nine of ten, but about one magnetic run in fifty ended in another state."}, "notes": ["A learned potential took the relaxation's first steps, and DFT finished it. No distortion of lower symmetry was looked for, except any that an order of spins or orbitals brings, so the crystal may be unstable against one.", "The hull is built from a list of measured and predicted phases of these elements, in the same method. Most of those were relaxed by a learned potential and then loosely by DFT, which in a few left the potential's cell as it was.", "In our tests the cohesive energies of 22 transition metals missed by 0.4 eV per atom on average, and a compound carries its elements' errors in proportion.", "The states at the Fermi level are averaged over about 0.1 eV.", "A label such as Al1 counts that element's sites, in the structure's order.", "The formation energy is relative to hcp Mg, fcc Rh, hcp Zn and fcc Al.", "Our list of phases has no other structure of this formula, so none was compared."], "values": {"formation_energy_eV_per_atom": -0.879, "energy_above_hull_meV_per_atom": 0, "cohesive_energy_eV_per_atom": 4.89, "band_gap_eV": 0.0, "states_at_fermi_level_per_eV_per_atom": 0.26, "unenhanced_sommerfeld_coefficient_mJ_per_K2_per_mol_of_atoms": 0.61, "density_g_per_cm3": 8.55, "volume_Å3_per_atom": 13.48, "magnetic_order": "none", "dimensions_of_bonding": 3, "is_polar": false, "nearest_neighbours_Å": {"Rh–Al": 2.58, "Rh–Zn": 2.58, "Mg–Rh": 2.61}, "neighbours": {"Mg": "8 Rh at 2.61 Å and 6 Al at 3.00 Å", "Rh": "2 Zn at 2.58 Å, 4 Al (2 at 2.58 and 2 at 2.61 Å), 2 Mg at 2.61 Å and 6 Rh (1 at 2.95, 4 at 3.00 and 1 at 3.06 Å)", "Zn": "8 Rh at 2.58 Å and 6 Al at 3.00 Å", "Al1": "8 Rh at 2.58 Å, 4 Zn at 3.00 Å and 2 Mg at 3.00 Å", "Al2": "8 Rh at 2.61 Å, 4 Mg at 3.00 Å and 2 Zn at 3.00 Å"}, "lowest_mixture_of_other_formulas": [{"formula": "MgRh2Al", "space_group": "Fm-3m", "share_of_atoms": 0.5, "formation_energy_eV_per_atom": -0.892, "structure_is_from": "the Materials Project"}, {"formula": "Rh2ZnAl", "space_group": "P4/mmm", "share_of_atoms": 0.5, "formation_energy_eV_per_atom": -0.865, "structure_is_from": "OQMD"}], "energy_above_that_mixture_meV_per_atom": 0}, "structure": {"cell": {"a": 4.239, "c": 6.003}, "sites": [["Mg", "1a", 0, 0, 0], ["Rh", "4i", 0, 0.5, 0.2546], ["Zn", "1d", 0.5, 0.5, 0.5], ["Al", "1b", 0, 0, 0.5], ["Al", "1c", 0.5, 0.5, 0]], "relaxed_in": "r²SCAN", "before_relaxation": {"source": "a calculated one from the Open Quantum Materials Database", "space_group": "P4/mmm", "cell": {"a": 4.283, "c": 6.058}, "sites": [["Mg", "1a", 0, 0, 0], ["Rh", "4i", 0, 0.5, 0.255], ["Zn", "1d", 0.5, 0.5, 0.5], ["Al", "1b", 0, 0, 0.5], ["Al", "1c", 0.5, 0.5, 0]]}}, "notes_on_the_results": {"notes": ["The relaxed crystal is itself among the listed phases, one from OQMD.", "No lower state came from starting with parallel spins."]}, "run_times": {"relaxation_and_ground_state": ["The learned potential PET-MAD, first guess at the structure, which DFT may not use (8 atoms): 10 s on 4 vCPUs (AMD EPYC).", "r²SCAN single point, 5 runs (8 atoms): from 7 s (294 k-points, light settings) to 10 s (810 k-points) on 4 vCPUs (AMD EPYC), summing to 44 s.", "r²SCAN relaxation (8 atoms, 384 k-points, 4 steps): 11 s on 4 vCPUs (AMD EPYC).", "r²SCAN relaxation (8 atoms, 810 k-points, 4 steps): 8 s on 16 vCPUs (AMD EPYC).", "r²SCAN single point with band energies (8 atoms, 392 k-points, bands at 207 k-points): 15 s on 4 vCPUs (AMD EPYC).", "Together these used 7.5 vCPU-minutes."]}}